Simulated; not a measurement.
{"formula": "Cs", "space_group": "Im-3m", "property": "relaxed structure and ground state", "method": {"name": "B3LYP", "program": "dft", "in_general": "The crystal is relaxed with density functional theory in a plane-wave PAW code, using B3LYP, a hybrid functional that was fitted to molecules, with a fifth of exact exchange, with spin. DFT starts from a learned potential's guess (PET-MAD or PET-OMat) where that lies near the starting structure, and from the starting structure too where the guess goes far. A few collinear magnetic orders are tried wherever a moment survives, and the relaxation keeps the starting symmetry unless such an order lowers it. All this is at 0 K, for perfectly ordered crystals, without zero-point energy, spin–orbit coupling, a Hubbard U or long-range dispersion forces. Here r²SCAN relaxes each crystal first and searches its magnetic orders. B3LYP then relaxes it again on a coarser k-mesh, and its energy is corrected to the usual mesh by the change that r²SCAN shows between the two. In HSE06, where we tested it, that leaves an error of about 2 meV per atom in an insulator, and up to 20 in a metal. Where both functionals give a crystal no moments and a gap of over 0.15 eV, and r²SCAN shows that the coarser mesh displaces its structure, that is corrected in the same way."}, "notes": ["B3LYP began from r²SCAN's result, and ran on a coarser k-mesh. Its energy is corrected to the usual mesh by the change that r²SCAN shows between the two, which in a metal leaves it uncertain by 5 to 20 meV per atom."], "structure": {"cell": {"a": 6.291}, "sites": [["Cs", "2a", 0, 0, 0]], "relaxed_in": "B3LYP", "starting_structure": "a measured one from the Crystallography Open Database", "before_relaxation": {"space_group": "Im-3m", "cell": {"a": 6.067}, "sites": [["Cs", "2a", 0, 0, 0]]}}, "values": {"volume_Å3_per_atom": 124.52, "density_g_per_cm3": 1.77, "formation_energy_eV_per_atom": 0.0, "band_gap_eV": 0.0, "magnetic_order": "none"}, "measured": ["Measured at 78 K: a = 6.067 Å (Barrett, Acta Crystallographica, 1956; COD 9011011). The relaxed volume is 11.5% larger."], "notes_on_the_results": {"notes": ["Relaxed Cs: space group Im-3m, 1 atom in the primitive cell, 124.52 Å³ per atom, 1.77 g/cm³", "Neighbours: Cs has 8 Cs at 5.45 Å [cube].", "Formation energy: 0.000 eV per atom, from bcc Cs (space group Im-3m).", "Magnetism: no moments.", "r²SCAN had relaxed the crystal to 123.58 Å³ per atom.", "Band gap (B3LYP): none, so it is a metal."]}, "run_times": {"this_calculation": ["r²SCAN single point, 3 runs (1 atom): from 4 s (5×5×5 k-mesh, spin-polarised) to 14 s (12×12×12 k-mesh) on 4 vCPUs, summing to 22 s.", "r²SCAN relaxation, 3 runs (1 atom): from 6 s (12×12×12 k-mesh, 2 steps) to 23 s (10×10×10 k-mesh, spin-polarised, 6 steps) on 4 vCPUs (AMD EPYC), summing to 51 s.", "B3LYP relaxation (1 atom, 7×7×7 k-mesh, 4 steps): 55 s on 16 vCPUs (AMD EPYC).", "Together these used 20 vCPU-minutes."]}}